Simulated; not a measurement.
{"step": "CHCHCCCHCHC* → CCHCHC* + CHCHC*", "face": "Ir(211)", "about": "Part of a network of reactions for the thermal atomic layer deposition of Ir on itself. The slab was cut from the crystal at rev-vdW-DF2's lattice (a = 3.859 Å), and is 8.5 Å thick, with its lowest 50% of atoms held. It has (111) terraces three atoms wide, between (100) steps. In rev-vdW-DF2's tests of this slab with Cl, CO and an adatom, a finer k-mesh than the energies' moved an energy of adsorption by up to 0.008 eV (0.4%), a wider cell (where the site was the same) by 0.009 eV (0.5%), and more held layers by 0.02 eV (1.2%), where the percentages are of those energies' mean size.", "method": "Plane-wave PAW DFT in our DFT code. rev-vdW-DF2 made the structures and vibrations, from starts that learned potentials proposed, and r²SCAN+rVV10, optB88-vdW and RPBE are single points on those structures. optB88-vdW is close kin to rev-vdW-DF2, so their agreement shows little, and RPBE has no dispersion, so it binds large fragments too weakly. A star marks what is adsorbed. Each fragment is alone in its cell on a clean face, where a film that grows is crowded and rough. Energies are electronic, with no zero-point energy unless they say so. The slab is Ir72, with its lowest 36 atoms held, in a cell of 1.09 nm² by 25 Å, with a dipole correction. Its k-mesh is 2×2 shifted for structures and 3×3 shifted for energies, which are extrapolated from a Gaussian smearing of 0.2 eV. Each energy had a search for lower electronic states. rev-vdW-DF2's also tested for a magnet, and the other methods have spin only where it found one. Wavenumbers are with the slab held still, so by the reduced mass the stretch of a bond to one of its atoms is too low, by up to about half where that atom is much the lighter. Reactants and products are each at their lowest found, and apart, from runs that aren't among those timed here. Atoms count as bonded within 1.22 times the sum of their covalent radii plus 0.1 Å, and hollows of different stacking aren't told apart.", "search": "The learned potential PET-MAD began 18 scans and 40 guesses with the bonds half made, and refined the lowest, which it also tried at 24 other places. Another learned potential climbed from 32 copies of the lowest tops. DFT tried 2 of the lowest paths, and a lower one may exist. Moves between sites and conformers are taken to be faster than the step. One calculator jumped between all these structures, which is the likely cause of any warning on its trajectory's energy.", "known_errors": ["Against 15 barriers of small molecules on Ru, Rh, Ir and NiAl, derived from measurements (three are those of functionals that match molecular beams, one of them RPBE), the mean absolute error was 0.41 eV (46% of the mean size) in rev-vdW-DF2, 0.50 (55%) in r²SCAN+rVV10, 0.35 (39%) in optB88-vdW and 0.16 (18%) in RPBE. On average rev-vdW-DF2 put the 7 from the gas 0.56 eV (77%) too low, the 5 splittings on the surface 0.29 eV (31%) too low and the 3 recombinations 0.28 eV (22%) too high. In rev-vdW-DF2, 29 differences between them of over 0.2 eV (0.87 on average) were 58% off, and 86% had the right sign. So rev-vdW-DF2 missed our pass mark (0.2 eV and 25%, with differences under 50% off and 85% right in sign). RPBE met it. Trends between faces are barely tested. No measured case had a halogen, a precursor or a large ligand, or was on Mo or a silicide.", "A random 162 steps were searched again on PET-MAD alone, about three times as hard and from another seed. In rev-vdW-DF2 its top was over 0.1 eV lower (about 14% of a typical barrier) in 24, and that much higher in 11. Only 10 of the lower ones were converged saddles that lead to the products, and those were at most 0.5 eV lower.", "As a test of the program alone, VASP made r²SCAN+rVV10 single points on the same structures for 1099 steps of smaller fragments without spin. Its barriers differed from our DFT code's by a mean 0.004 eV (0.6% of their mean size), and by at most 0.03."], "outcome": "The top is a saddle that was converged on DFT's forces, with a negative curvature along its mode. DFT relaxations from its two sides gave the structures before and after it. Those could stop at 0.05 eV/Å, so either may be a shelf and no true minimum.", "top_above_the_reactants_eV": {"rev-vdW-DF2": 1.21, "r²SCAN+rVV10": 1.26, "optB88-vdW": 1.34, "RPBE": 1.4, "range": "0.19 eV, 15% of their mean size (0.13 eV without RPBE)"}, "reaction_energy_eV": {"rev-vdW-DF2": -0.76, "r²SCAN+rVV10": -0.88, "optB88-vdW": -0.64, "RPBE": -0.84, "range": "0.24 eV, 31% of their mean size (0.24 eV without RPBE)", "signs": "agree"}, "rates": {"about": "By transition-state theory, at kT/h over the highest in free energy of the top and the two sides, with no tunnelling, diffusion or count of equivalent paths. Where two fragments meet, a constant is per site, and is to be multiplied by both coverages. The adsorbate's atoms vibrate harmonically on a rigid slab, with imaginary modes and those under 50 cm⁻¹ raised to that, which understates the entropy of what is loosely bound.", "°C": [200, 300, 400], "forward": {"rev-vdW-DF2_zero_point_change_to_the_top_eV": -0.09, "rev-vdW-DF2_prefactor_over_the_top_at_300_°C_per_s": "7.2e+12", "log10_rate_constant_per_s": {"rev-vdW-DF2": [0.8, 3.0, 4.5], "r²SCAN+rVV10": [0.3, 2.6, 4.2], "optB88-vdW": [-0.5, 1.9, 3.6], "RPBE": [-1.1, 1.4, 3.1], "range": [1.9, 1.6, 1.4], "range_without_RPBE": [1.3, 1.1, 0.9]}}, "backward": {"rev-vdW-DF2_zero_point_change_to_the_top_eV": -0.05, "rev-vdW-DF2_prefactor_over_the_top_at_300_°C_per_s": "1.1e+13", "log10_rate_constant_per_s": {"rev-vdW-DF2": [-7.5, -3.9, -1.3], "r²SCAN+rVV10": [-9.3, -5.3, -2.6], "optB88-vdW": [-7.5, -3.9, -1.3], "RPBE": [-10.3, -6.2, -3.3], "range": [2.8, 2.3, 2.0], "range_without_RPBE": [1.8, 1.4, 1.3]}}}, "in_rev-vdW-DF2": {"apart": {"CHCHCCCHCHC*": "C to 2 Ir (×4); C to 1 Ir", "CHCHC*": "C to 3 Ir; C to 1 Ir; C to 2 Ir", "CCHCHC*": "C to 3 Ir (×2); C to 1 Ir (×2)"}, "along_the_path": {"before": {"eV_against_the_top_on_the_structures_mesh": -0.78, "parting_C6–C7_Å": 1.46, "bonded": "C to 3 Ir; C to 1 Ir (×2); C to 2 Ir (×3)"}, "top": {"eV_against_the_top_on_the_structures_mesh": 0.0, "parting_C6–C7_Å": 1.97, "bonded": "C to 3 Ir (×2); C to 1 Ir (×2); C to 2 Ir (×2)"}, "after": {"eV_against_the_top_on_the_structures_mesh": -1.57, "parting_C6–C7_Å": 2.98, "bonded": "C to 3 Ir (×3); C to 1 Ir (×3); C to 2 Ir"}}, "at_the_top": {"bonds_to_the_slab_Å": {"C1–Ir(s)": [2.02, 2.03, 2.07], "C2–Ir(s)": [2.21], "C4–Ir(s)": [2.25], "C6–Ir(s)": [2.0, 2.08, 2.45], "C7–Ir(s)": [1.99, 2.07], "C10–Ir(s)": [2.05, 2.17]}, "own_bonds_Å": {"C1–C2": 1.47, "C2–C4": 1.46, "C4–C6": 1.48, "C7–C8": 1.4, "C8–C10": 1.43}, "bader_charge_e": -1.06, "bader_charges_e": {"C1": -0.35, "C2": -0.06, "C4": -0.06, "C6": -0.3, "C7": -0.27, "C8": -0.0, "C10": -0.27}, "work_function_eV": {"clean": 5.53, "with_it": 4.77}, "d_band_centre_of_the_bonded_atoms_when_clean_eV": -2.13, "largest_move_of_a_slab_atom_Å": 0.2, "wavenumbers_cm-1": "556i 146 268 283 329 337 387 408 431 444 476 497 516 538 688 693 727 797 808 866 970 1032 1076 1119 1171 1188 1238 1277 1343 2971 3011 3027 3039", "structure_Å": "C1 0.00 0.00 0.14; C2 -0.96 -0.17 1.23; H3 -0.66 -0.67 2.16; C4 -2.10 0.74 1.26; H5 -2.65 0.84 2.20; C6 -2.12 1.91 0.34; C7 -3.55 3.25 0.52; C8 -4.50 2.97 1.51; H9 -4.60 3.70 2.33; C10 -5.31 1.80 1.50; H11 -5.77 1.50 2.45; Ir(s) -1.20 0.52 -1.46; Ir(s) 0.90 -1.23 -1.21; Ir(s) 1.26 1.39 -0.61; Ir(s) -2.61 -1.14 0.13; Ir(s) -3.38 2.24 -1.28; Ir(s) -0.84 3.12 -0.60; Ir(s) -2.99 4.82 -0.57; Ir(s) -6.90 2.18 0.07; Ir(s) -4.89 0.39 0.06"}}, "run_times": ["a search for a fragment's poses with the learned potential PET-MAD (83 atoms): 589 s on 16 vCPUs (AMD EPYC).", "a search for a step's saddles with the learned potential PET-MAD (83 atoms): 790 s on 16 vCPUs (AMD EPYC).", "rev-vdW-DF2 search for a saddle and its ends in our DFT code, with the learned potential PET-MAD choosing the steps (83 atoms): 1,489 s on 16 vCPUs (Intel Xeon).", "rev-vdW-DF2 relaxation of a slab in our DFT code (72 atoms): 37 s on 16 vCPUs (AMD EPYC).", "rev-vdW-DF2 single point on a slab in our DFT code, with a search for lower electronic states, 3 runs (72 to 83 atoms): 23 to 317 s each on 16 vCPUs (AMD EPYC).", "r²SCAN+rVV10 single point on a slab in our DFT code, with a search for lower electronic states, 2 runs (72 to 83 atoms): 120 to 511 s each on 16 vCPUs (AMD EPYC, Intel Xeon).", "optB88-vdW single point on a slab in our DFT code, with a search for lower electronic states, 2 runs (72 to 83 atoms): 48 to 73 s each on 16 vCPUs (AMD EPYC).", "RPBE single point on a slab in our DFT code, with a search for lower electronic states, 2 runs (72 to 83 atoms): 37 to 54 s each on 16 vCPUs (AMD EPYC).", "searches for saddles and their ends with a learned potential, and not DFT (83 atoms): 27 s on one shared H100.", "rev-vdW-DF2 force constants of an adsorbate by finite differences in our DFT code, 2 runs (83 atoms): 608 to 997 s each on 16 vCPUs (AMD EPYC, Intel Xeon)."]}